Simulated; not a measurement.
{"formula": "MnPd5Ag2", "space_group": "I4/mmm", "property": "magnetocrystalline anisotropy and orbital moments", "method": {"name": "r²SCAN with spin–orbit coupling, in the projected form, by second variation, summed by tetrahedra", "program": "dft", "known_error": "On 20 ferromagnetic metals in our tests, given their measured structures and orders, it had the measured easy direction for 16 and the anisotropy constant within a factor of two for 10, but another order can reverse its sign. r²SCAN has no unique form for spins that can tilt. On 60 random magnets with small cells, in the DFT code but with smearing, older PAW data and coarser k-meshes, the spin–orbit part in its multicollinear form, which we trust less, differed from the projected form's by a median of 21%, and had the other sign for 6. In the projected form, second variation came within 10% of self-consistent runs for 56 of the 58 of those that had both."}, "notes": ["The anisotropy field is 2K/M, the magnetic hardness is √(K/μ₀M²), and the bound on the energy product is for a coercivity as large as that field.", "The anisotropy is for 0 K, and includes the dipolar energy. We haven't tested the orbital moments against measurements.", "An element's sites are numbered as they come in the structure.", "The remaining notes are on the crystal's structure and ground state.", "r²SCAN can give a metal moments that are too large, or that the real one lacks, and can choose the wrong order."], "caution": "The crystal's structure or ground state is in some doubt; see the notes after the results.", "values": {"anisotropy_constant_MJ_per_m3": 0.056, "anisotropy_energy_meV_per_magnetic_atom": 0.043, "easy_axis": "c", "direction_is_clear_of_the_k_point_error": true, "anisotropy_field_T": 0.29, "magnetic_hardness_parameter": 0.55, "bound_on_the_energy_product_kJ_per_m3": 47, "spin_magnetisation_T": 0.49, "orbital_moments_μB": {"spins along c": {"Mn": 0.015, "Pd1": 0.015, "Pd2": 0.015}, "spins along a": {"Mn": 0.015, "Pd1": 0.021, "Pd2": 0.014}}}, "structure": {"cell": {"a": 3.954, "c": 15.808}, "sites": [["Mn", "2a", 0, 0, 0], ["Pd", "2b", 0, 0, 0.5], ["Pd", "8g", 0, 0.5, 0.1202], ["Ag", "4e", 0, 0, 0.2502]], "relaxed_in": "r²SCAN", "starting_structure": "a calculated one from the Alexandria database"}, "ground_state": {"method": "r²SCAN", "program": "dft", "energy_above_hull_meV_per_atom": 8, "magnetic_order": "ferromagnetic", "kind_of_order_is_decided_in_this_method": false}, "notes_on_the_results": {"notes": ["Spin–orbit coupling is added to the collinear state by second variation. In r²SCAN the spin moments within atomic spheres are Mn 4.20, Pd1 0.23, Pd2 0.16 μB.", "The easy axis is c. Spins at right angles to it, along a, cost 0.043 meV per magnetic atom more, so K = 0.056 MJ/m³, to within about 0.014 from the k-points and how they are summed.", "In meV per magnetic atom, the energy along a less that along c is made of +0.116 from spin–orbit coupling in second variation with smearing, −0.010 from removing the smearing and −0.063 from the dipolar fields between the atoms (without a sample's shape). Half the change in each element's spin–orbit energy is Mn −0.018, Pd +0.150, Ag −0.007. That splits what two elements cause together equally between them, and would add up to the first part if second order were exact.", "Orbital moments are means over a site's atoms, projected on orthogonalised (Löwdin) atomic orbitals, in second variation, and positive where parallel to the atom's spin.", "The dipolar part is summed over the spin density of the run without spin–orbit coupling. It leaves out each atom's field on itself, taking an atom to be all the points that lie nearest to it.", "In its projected form, r²SCAN sees the spin density only along the direction that is being tested, so a tilt of the spins away from that direction has no exchange field.", "The finest k-mesh has 4,096 points. The directions' energies are summed on it by tetrahedra, which have no smearing but converge more slowly with the k-mesh. The density, the spin and orbital moments and the elements' shares have a Gaussian smearing of 0.1 eV. The PAW data and the cutoff, of 528 eV, are the defaults of the DFT code.", "The remaining notes are on the crystal's structure and ground state.", "The magnetic order is undecided, since the lowest states are too close to rank with confidence."]}, "run_times": {"this_property": ["r²SCAN single point (8 atoms, 512 k-points, spin-polarised): 34 s on 4 vCPUs (Intel Xeon).", "NumPy and SciPy, dipolar sum over the spin density: 5 s on 4 vCPUs (Intel Xeon).", "r²SCAN single point with force-theorem magnetic anisotropy, continued from the converged state, 2 runs (8 atoms, 512 k-points, spin-polarised): 74 s and 4.1 min (4,096-point k-mesh for the non-self-consistent bands) on 4 vCPUs (Intel Xeon).", "Together these used 24 vCPU-minutes."]}}